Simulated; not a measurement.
{"formula": "Fe2Co3", "space_group": "R-3m", "property": "orbital make-up of the electronic states", "method": {"name": "r²SCAN, with Löwdin's projections of the states", "program": "our DFT code", "known_error": "In our tests on 61 crystals, our DFT code and VASP agreed within 0.05 eV on a centre and 1 point on a share nine times in ten, but another choice of orbitals often changes a share by 10 to 60% of itself, and typically moves a centre by 0.1 eV, or by 0.3 for an early metal's d and 0.7 for a metal's p."}, "notes": ["Our DFT code projects the states on free atoms' orbitals, made orthogonal by Löwdin's method, and our own script averages over energy, so counts and shares are approximate.", "A shell's centre is the mean energy of the middle 80% of its filled states, over all its element's atoms, and its marks are the means around their 10% and 90% points. Its count includes its share of the bonds, so a formally empty shell has one too.", "Energies are from the Fermi level, and states are counted down to −12 eV. A shell may have gaps between its marks, so its centre is a mean and needn't be a level. Weight in a distant band can pull a mark far out, and the centre too.", "Densities of states are of both spins, and are converged to about 5%, except beside narrow peaks and in dips. Those at the Fermi level are averaged over about 0.1 eV, so beside a steep edge they take in its tail.", "The rest of the states lies in shells that aren't named, such as most elements' outer s, or in no orbital, as between the atoms. Most metals' empty p shells aren't projected on, so their neighbours' counts and shares take in part of that weight.", "The remaining notes are on the crystal's structure and ground state.", "r²SCAN puts the magnetic metals Cr, Fe and Co too low in energy beside many of their compounds, so one that has been made can seem unstable, most of all where that element is among its competing phases.", "r²SCAN can give a metal moments that are too large, or that the real one lacks, and can choose the wrong order."], "caution": "The crystal's structure or ground state is in some doubt; see the notes after the results.", "structure": {"cell": {"a": 3.995, "c": 12.273}, "sites": [["Fe", "6c", 0, 0, 0.3993], ["Co", "3a", 0, 0, 0], ["Co", "6c", 0, 0, 0.2009]], "relaxed_in": "r²SCAN", "starting_structure": "a calculated one from the Alexandria database"}, "values": {"filled_shells": {"Fe 3d": {"electrons_per_atom": 6.7, "centre_eV": -3.23, "lower_mark_eV": -5.3, "upper_mark_eV": -1.5}, "Co 3d": {"electrons_per_atom": 7.7, "centre_eV": -3.01, "lower_mark_eV": -5.1, "upper_mark_eV": -1.4}}, "states_at_the_fermi_level_per_eV_per_atom": 0.5, "mean_states_per_eV_per_atom_in_ranges_from_the_fermi_level": {"−1.5 to 0 eV": 0.56, "−0.3 to 0 eV": 0.5, "0 to 0.3 eV": 0.58, "0 to 1.5 eV": 1.0}, "shares_at_the_fermi_level_percent": {"Co 3d": 61, "Fe 3d": 21, "the rest": 18}, "states_at_the_fermi_level_per_eV_per_atom_of_its_element": {"Fe 3d": 0.26, "Co 3d": 0.51}}, "ground_state": {"method": "r²SCAN", "program": "our DFT code", "energy_above_hull_meV_per_atom": 28, "magnetic_order": "ferromagnetic"}, "notes_on_the_results": {"notes": ["Within 1.5 eV of the Fermi level the density of states, per eV and atom and averaged over about 0.1 eV, is highest (1.62) at the lower end of that range. Within 1.5 eV of the Fermi level it is lowest (0.33) at −0.75 eV.", "The remaining notes are on the crystal's structure and ground state.", "Another structure of this formula, one from Alexandria in space group I4/mmm, lies 28 meV per atom below the crystal."]}, "run_times": {"this_property": ["Our DFT code, r²SCAN single point with density of states (5 atoms, 11×11×11 k-mesh, 20×20×20 k-mesh for the density of states, spin-polarised): 31 s on 16 vCPUs (AMD EPYC)."]}}